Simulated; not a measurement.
{"formula": "Y2BiSb", "space_group": "I4_1/amd", "property": "Mössbauer parameters", "of": {"nucleus": "121Sb"}, "method": {"name": "r²SCAN+rVV10", "program": "dft", "known_error": "In our tests its isomer shifts missed 16 measured ones by 0.5 mm/s on average, and its quadrupole couplings missed 83 measured ones of various elements, three of them Sb's, by 10% in the median."}, "notes": ["The parameters are for atoms at rest. Velocities are for the γ ray of 37.13 keV. The coupling is eQVzz, for the ground level's tabulated quadrupole moment Q of −543 mb (Stone, IAEA, INDC(NDS)-0833, 2021).", "The isomer shift is against InSb, from the density at the nucleus by a straight line that is fitted to the measured shifts of 16 sites. In our tests that line put InSb itself at +0.47 mm/s, and not at zero. How well it ranks similar crystals hasn't been tested.", "Spin–orbit coupling is left out, which can move the gradients at and beside Bi and Sb. In our tests it moved some heavy elements' by next to nothing, and Bi's in Bi₂Se₃ by over half."], "caution": "Some of these results are doubtful; see the notes after them.", "values": {"sites": {"Sb": {"isomer_shift_mm_per_s": 1.49, "quadrupole_coupling_mm_per_s": 0.51, "Vzz_1e21_V_per_m2": -1.16, "asymmetry": 0, "Vzz_axis": "along c (towards a neighbouring Y)"}}}, "structure": {"origin_choice": 2, "cell": {"a": 6.239, "c": 12.475}, "sites": [["Y", "8e", 0, 0.25, 0.1275], ["Bi", "4a", 0, 0.75, 0.125], ["Sb", "4b", 0, 0.25, 0.375]], "relaxed_in": "r²SCAN+rVV10", "starting_structure": "a calculated one from the Alexandria database"}, "ground_state": {"method": "r²SCAN+rVV10", "program": "dft", "energy_above_hull_meV_per_atom": 2, "magnetic_order": "none"}, "notes_on_the_results": {"notes": ["At Sb, a coarser mesh of k-points changes the quadrupole coupling by 0.10 mm/s.", "By Löwdin's projections, Sb's valence shell holds 1.54 s and 4.03 p electrons, of which the p orbital along the axis of Vzz holds 1.34 electrons, and the two across it 1.34 each on average. These counts move charge from anions to cations, so they compare only between sites with like neighbours, and to about 0.03 electron. In our tests an imbalance of under 0.2 electron followed the gradient poorly. In a few test crystals an s electron was worth about −19 mm/s of shift, and a p electron +1.", "The remaining notes are on the crystal's structure and ground state.", "Spin–orbit coupling takes the ground state's density of states at the Fermi level from 0.11 to 0.14 per eV per atom."]}, "run_times": {"this_property": ["r²SCAN+rVV10 single point with electric field gradients, 2 runs (8 atoms): 13 s (800 k-points) and 20 s (2,025 k-points) on 16 vCPUs (Intel Xeon).", "r²SCAN+rVV10 single point (8 atoms, 392 k-points): 34 s on 4 vCPUs (Intel Xeon).", "Together these used 11 vCPU-minutes."]}}